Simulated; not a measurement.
{"formula": "CsBaPuCl6", "space_group": "P-31c", "property": "magnetic ground state among collinear orders", "method": {"name": "r²SCAN+rVV10", "program": "dft", "known_error": "On compounds of Ce, Yb and the actinides in our tests, it told rightly whether a magnet has a net moment or is an antiferromagnet in 29 of 41, and gave moments to 30 of 43 that have no magnetic order."}, "notes": ["The moments are spins alone, and a site's is that within a sphere whose radius is about 0.4 of its atom's shortest bond.", "The values with spin–orbit coupling rest on a further run, with no atom moved and the spins started along c. All the others leave it out. A small change in an actinide's spin doesn't show that the coupling matters little.", "A partly filled 5f shell has several states in r²SCAN, and a calculation can end in one that is up to 0.1 eV per atom above the lowest, with another gap and another ranking of the magnetic orders.", "The moments on plutonium are the spins alone, without the orbital moment, which opposes the spin and is usually as large or larger. The real moments on plutonium, and their order, may be quite different, or they may vanish. With five 5f electrons plutonium's real moment is about 1 μB at most, and with six it is zero, so a larger spin here doesn't mean a larger real moment.", "r²SCAN puts the filled 5f levels of plutonium too high and the empty ones too low, so the real gap may be much wider than r²SCAN's, as it was by 1.5 to 2 eV in our tests of three dioxides.", "With spin–orbit coupling a gap in r²SCAN+rVV10 is usually too narrow, so it needn't be nearer the real one than the gap without."], "caution": "Some of these results are doubtful; see the notes after them.", "structure": {"cell": {"a": 7.824, "c": 13.005}, "sites": [["Cs", "2b", 0, 0, 0], ["Ba", "2c", "1/3", "2/3", 0.25], ["Pu", "2d", "2/3", "1/3", 0.25], ["Cl", "12i", 0.0317, 0.3923, 0.6327]], "relaxed_in": "r²SCAN+rVV10", "starting_structure": "a calculated one from the Alexandria database"}, "values": {"magnetic_order": "ferromagnetic", "kind_of_order_is_decided_in_this_method": false, "net_moment_μB_per_formula_unit": 5.0, "magnetisation_T": 0.17, "site_moments_μB": {"Pu": 4.71}, "with_spin_orbit": {"sizes_of_spin_moments_μB": {"Pu": 4.55}, "net_spin_moment_μB_per_formula_unit": 4.86}, "without_it_on_the_same_k_points": {"sizes_of_spin_moments_μB": {"Pu": 4.71}, "net_spin_moment_μB_per_formula_unit": 5.0}}, "ground_state": {"method": "r²SCAN+rVV10", "program": "dft", "energy_above_hull_meV_per_atom": 92}, "notes_on_the_results": {"notes": ["The magnetic order is undecided, since the lowest states are too close to rank with confidence. One of them has opposed spins and no net moment, and the values are for another. The spins lie 7.8 Å or more apart and hardly couple, so they would be paramagnetic at all but the lowest temperatures.", "This is the lowest state found from 18 collinear starts. With the two compared states relaxed and with the full k-points, the best other state, in which the share of Pu–Pu pairs that are opposed is none at 7.81 Å and all at 7.90 Å, lies within 0.1 meV per Pu of it.", "Parallel spins gain 290 meV per Pu on leaving the crystal's symmetry, under which the electrons share a degenerate level's orbitals equally. That comes from filling some of those orbitals rather than others, together with the distortion, and mostly from the filling if the atoms hardly move.", "Spin–orbit coupling, which the search of orders leaves out, splits an f shell's levels by itself, so the real crystal may gain nothing by distorting.", "A distortion to a lower symmetry strains the crystal by up to 0.5% and shifts atoms by up to 0.04 Å, which is averaged out in the structure that is given."]}}